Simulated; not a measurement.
{"formula": "Mg2Pd3Al5", "space_group": "Cmc2_1", "property": "Bader charges", "method": {"name": "r²SCAN, with Bader's analysis of the density", "program": "our DFT code", "known_error": "In our tests on over 100 crystals, our DFT code's and VASP's mean charges of an element differed by 0.01 e in the median, and by about 0.3 e at most, in perchlorates, where our DFT code's match a calculation with all the electrons."}, "notes": ["Sites are numbered by element in the order of the structure's list, and are given only where an element's atoms differ by 0.05 e or more.", "A Bader charge is not an oxidation state: in a salt it's usually smaller, and in an alloy it also counts how the atoms share the space.", "Our own script averages the atoms' charges, and gives any maximum of the density on a bond between two like atoms of a non-metal or metalloid to those atoms.", "Electrons between the atoms, as in an electride, count as an atom's unless the density has a maximum there."], "values": {"mean_charges_e": {"Mg": 1.59, "Pd": -3.05, "Al": 1.19}, "charges_of_unlike_sites_e": {"Pd1": -3.11, "Pd2": -2.99, "Pd3": -3.04, "Al1": 1.16, "Al2": 1.34, "Al3": 1.08, "Al4": 0.99, "Al5": 1.38}, "mean_basin_volumes_Å3": {"Mg": 5.9, "Pd": 32.1, "Al": 11.2}}, "structure": {"cell": {"a": 4.247, "b": 24.367, "c": 6.339}, "sites": [["Mg", "4a", 0, 0.0281, 0], ["Mg", "4a", 0, 0.3056, 0.2415], ["Pd", "4a", 0, 0.126, 0.7714], ["Pd", "4a", 0, 0.273, 0.7527], ["Pd", "4a", 0, 0.4661, 0.8078], ["Al", "4a", 0, 0.0899, 0.3933], ["Al", "4a", 0, 0.199, 0.0508], ["Al", "4a", 0, 0.1995, 0.461], ["Al", "4a", 0, 0.3773, 0.5961], ["Al", "4a", 0, 0.4321, 0.1872]], "relaxed_in": "r²SCAN", "starting_structure": "a calculated one from the Alexandria database"}, "ground_state": {"method": "r²SCAN", "program": "our DFT code", "energy_above_hull_meV_per_atom": 74, "magnetic_order": "none"}, "run_times": {"this_property": ["Our DFT code, r²SCAN single point with Bader charges (20 atoms, 336 k-points): 32 s on 16 vCPUs (AMD EPYC)."]}}